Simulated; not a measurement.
{"formula": "Li4NCl", "space_group": "R-3m", "property": "large polarons", "method": {"name": "r²SCAN, by Fröhlich's model and Feynman's solution of it, from the band masses, the Born charges and the vibrations at Γ", "program": "dft", "known_error": "In our tests on six simple semiconductors and halides, the electrons' coupling lay within 20% of the value that follows from measurements in five (listed by Devreese, arXiv:cond-mat/0004497) and was half of it in CuCl (whose measured phonon we took from memory), and holes, edges of d or f bands and compounds of Pb, Bi or Po weren't tested."}, "notes": ["Masses are in electron masses, at the polar phonons' energy from each band edge, and α is the Fröhlich coupling. The model leaves out short-range forces, which can trap a carrier whatever its α.", "Here k is in the reciprocal vectors of the cell that is given.", "The remaining notes are on the crystal's structure and ground state.", "The gap in r²SCAN is typically 20 to 30% too narrow, by our tests."], "structure": {"cell": {"a": 3.625, "c": 19.713}, "sites": [["Li", "6c", 0, 0, 0.0966], ["Li", "6c", 0, 0, 0.3443], ["N", "3a", 0, 0, 0], ["Cl", "3b", 0, 0, 0.5]], "relaxed_in": "r²SCAN", "starting_structure": "a calculated one from the Materials Project"}, "values": {"electron_frohlich_coupling": 1.66, "electron_polaron_binding_meV": 100, "electron_polaron_mass_m_e": 0.61, "hole_frohlich_coupling": 3.3, "hole_polaron_binding_meV": 194, "hole_polaron_mass_m_e": 4.2, "mean_longitudinal_polar_phonon_meV": 58}, "ground_state": {"method": "r²SCAN", "program": "dft", "energy_above_hull_meV_per_atom": 0, "magnetic_order": "none"}, "notes_on_the_results": {"notes": ["ε∞ is 3.68 and ε₀ is 8.96, and 1/ε∞ − 1/ε₀, as a mean over directions, is 0.159. The longitudinal polar modes that screen most lie between 26 and 85 meV. One mean stands for them only roughly.", "Electrons, at the zone-boundary point k = (0, 0.5, 1): the conductivity mass is 0.45, and α uses ⟨√m⟩² = 0.45. Summed over the polar modes, α is 1.66, and with a mean phonon of 59 meV the length √(ħ/2mω) is 12.0 Å. The polaron is bound by 99.7 meV, and its mass is 0.61.", "Holes, at Γ: the conductivity mass is 1.5, and α uses ⟨√m⟩² = 1.8, over 2 bands. Summed over the polar modes, α is 3.30, and with a mean phonon of 56 meV the length √(ħ/2mω) is 6.2 Å. The polaron is bound by 194 meV, and its mass is 4.2. With the band's anisotropy, the coupling adds to the polaron's mass, to first order, as α = 4.52 would in a round band. The bands' mixing, which is left out, would make the polaron heavier. By direction and band, the masses run from about 0.50 to 36 or more, so one mass stands for them only roughly. Many carriers would lie further from the edge than the band was followed, so the conductivity mass and the polaron's mass are rough. The band is no ellipsoid, and by a rough estimate its warping could change the polaron's mass by a tenth to a fifth.", "Each band within 0.12 eV of an edge is calculated out to 0.4 Å⁻¹ from it, and interpolated smoothly between the calculated directions. The conductivity mass is from the carriers' mean squared speed in those bands, by Boltzmann's weights. Their kT is set to two fifths of the phonons' energy, so that a parabolic band's current would be carried at that energy.", "For the coupling and the range of masses, a band is taken as a parabola in each direction, which understates α and the polaron's mass where it flattens further out. Where it doesn't reach the phonons' energy, the parabola is fitted where it comes nearest to that, and is rough. In the coupling, a split-off band counts by its Boltzmann factor at 300 K, or is left out if it's over 0.04 eV away and flat in some direction. A polaron's mass is the conductivity mass times the factor that Feynman's whole solution gives for the ellipsoid that best fits its band."]}, "run_times": {"this_property": ["r²SCAN DFPT Γ-point phonons, permittivity and Born charges with their ground state (6 atoms, 242 k-points, further k-points of its own for the field's response): 13 s on 4 vCPUs (Intel Xeon 6975P-C).", "r²SCAN single point with band energies, 2 runs (6 atoms, 196 k-points): 3 s (bands at 98 k-points) and 3 s (bands at 56 k-points) on 4 vCPUs (AMD EPYC).", "r²SCAN single point with band energies (6 atoms, 196 k-points, bands at 169 k-points): 6 s on 4 vCPUs (Intel Xeon).", "Together these used 1.7 vCPU-minutes."]}}